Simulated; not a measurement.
{"formula": "Sr2PtCu3", "space_group": "Pmm2", "property": "relaxed structure and formation energy", "method": {"name": "r²SCAN", "program": "our DFT code", "known_error": "On alloys and other crystals with few anions or none in our tests, it missed measured formation enthalpies by 0.05 eV per atom and volumes by 1.5% on average. Its competing phases and elements may have used any of our builds. Put on one zero, their energies agreed within 0.13 meV per atom in nine of ten, but about one magnetic run in fifty ended in another state."}, "notes": ["A learned potential took the relaxation's first steps, and DFT finished it. No distortion of lower symmetry was looked for, except any that an order of spins or orbitals brings, so the crystal may be unstable against one.", "The values with spin–orbit coupling rest on a further run, with no atom moved. All the others leave it out. In our tests on six compounds, our DFT code and VASP differed by 0.01 eV per atom on average in the coupling's effect on the formation energy.", "The hull is built from a list of measured and predicted phases of these elements, in the same method. Most of those were relaxed by a learned potential and then loosely by DFT, which in a few left the potential's cell as it was.", "In our tests the cohesive energies of 22 transition metals missed by 0.4 eV per atom on average, and a compound carries its elements' errors in proportion.", "The states at the Fermi level are averaged over about 0.1 eV.", "A label such as Sr1 counts that element's sites, in the structure's order.", "The formation energy is relative to fcc Sr (ferromagnetic in r²SCAN, unlike the real metal; the moments lower that metal by about 8 meV per Sr atom), fcc Pt and fcc Cu.", "Our list of phases has no other structure of this formula, so none was compared."], "values": {"formation_energy_eV_per_atom": -0.305, "energy_above_hull_meV_per_atom": 60, "cohesive_energy_eV_per_atom": 3.8, "band_gap_eV": 0.0, "states_at_fermi_level_per_eV_per_atom": 0.35, "unenhanced_sommerfeld_coefficient_mJ_per_K2_per_mol_of_atoms": 0.83, "density_g_per_cm3": 7.0, "volume_Å3_per_atom": 22.19, "magnetic_order": "none", "formation_energy_with_spin_orbit_eV_per_atom": -0.286, "band_gap_with_spin_orbit_eV": 0.0, "states_at_fermi_level_with_spin_orbit_per_eV_per_atom": 0.36, "dimensions_of_bonding": 3, "is_polar": true, "nearest_neighbours_Å": {"Cu–Cu": 2.41, "Pt–Cu": 2.49, "Sr–Cu": 3.2, "Sr–Pt": 3.2}, "neighbours": {"Sr1": "10 Cu (4 at 3.20, 2 at 3.26 and 4 at 3.28 Å) and 2 Pt at 3.20 Å", "Sr2": "4 Pt at 3.22 Å and 8 Cu (2 at 3.24 and 6 at 3.29 Å)", "Pt": "3 Cu (1 at 2.49 and 2 at 2.50 Å) and 6 Sr (2 at 3.20 and 4 at 3.22 Å)", "Cu1": "2 Cu at 2.43 Å, 1 Pt at 2.49 Å and 6 Sr (2 at 3.26 and 4 at 3.29 Å)", "Cu2": "1 Cu at 2.41 Å, 2 Pt at 2.50 Å and 6 Sr (4 at 3.20 and 2 at 3.24 Å)", "Cu3": "3 Cu (1 at 2.41 and 2 at 2.43 Å) and 6 Sr (4 at 3.28 and 2 at 3.29 Å)"}, "lowest_mixture_of_other_formulas": [{"formula": "SrCu13", "space_group": "Fm-3c", "share_of_atoms": 0.538, "formation_energy_eV_per_atom": -0.031, "structure_is_by_analogy": true}, {"formula": "Sr2Pt", "space_group": "Fm-3m", "share_of_atoms": 0.269, "formation_energy_eV_per_atom": -0.714, "structure_is_from": "Alexandria"}, {"formula": "Sr3Pt2", "space_group": "R-3", "share_of_atoms": 0.192, "formation_energy_eV_per_atom": -0.808, "structure_is_from": "the Materials Project"}], "energy_above_that_mixture_meV_per_atom": 60}, "structure": {"cell": {"a": 4.231, "b": 4.263, "c": 7.383}, "sites": [["Sr", "1a", 0, 0, 0], ["Sr", "1b", 0, 0.5, 0.4815], ["Pt", "1c", 0.5, 0, 0.3259], ["Cu", "1c", 0.5, 0, 0.6634], ["Cu", "1d", 0.5, 0.5, 0.1499], ["Cu", "1d", 0.5, 0.5, 0.8228]], "relaxed_in": "r²SCAN", "before_relaxation": {"source": "a calculated one from the Alexandria database", "space_group": "Pmm2", "cell": {"a": 4.216, "b": 4.327, "c": 7.488}, "sites": [["Sr", "1a", 0, 0, 0], ["Sr", "1b", 0, 0.5, 0.4799], ["Pt", "1c", 0.5, 0, 0.3249], ["Cu", "1c", 0.5, 0, 0.6619], ["Cu", "1d", 0.5, 0.5, 0.1498], ["Cu", "1d", 0.5, 0.5, 0.8221]]}}, "notes_on_the_results": {"notes": ["No lower state came from starting with parallel spins."]}, "run_times": {"relaxation_and_ground_state": ["The learned potential PET-MAD, first guess at the structure, which DFT may not use (6 atoms): 13 s on 4 vCPUs (AMD EPYC).", "Our DFT code, r²SCAN single point, 5 runs (6 atoms): from 11 s (224 k-points, light settings) to 28 s (640 k-points) on 4 vCPUs (AMD EPYC), summing to 84 s.", "Our DFT code, r²SCAN relaxation (6 atoms, 280 k-points, 5 steps): 28 s on 4 vCPUs (AMD EPYC).", "Our DFT code, r²SCAN relaxation (6 atoms, 640 k-points, 4 steps): 15 s on 16 vCPUs (AMD EPYC).", "Our DFT code, r²SCAN single point with band energies (6 atoms, 336 k-points, bands at 282 k-points): 11 s on 16 vCPUs (AMD EPYC).", "Our DFT code, r²SCAN single point with density of states (6 atoms, 128 k-points, 1,024-point k-mesh for the density of states): 30 s on 4 vCPUs (AMD EPYC).", "Our DFT code, r²SCAN+SOC single point with density of states (6 atoms, 128 k-points, 1,024-point k-mesh for the density of states): 28 s on 16 vCPUs (AMD EPYC).", "Together these used 25 vCPU-minutes."]}}